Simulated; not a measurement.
{"formula": "Na8GeSi6O18", "space_group": "R-3m", "property": "refractive index and optical absorption", "method": {"name": "r²SCAN by independent particles, moved to HSE06's gap, without excitons, local fields, phonons or spin–orbit coupling", "program": "dft", "known_error": "In our tests on 54 crystals with direct gaps over 1.2 eV, it missed the refractive index measured below the gap by 3% on average, while Abbe numbers were about a quarter too high, and absorption near the edge was often only half the measured."}, "notes": ["The onsets share the error of HSE06's gap. In our tests on 19 crystals other than halides to which it gave over 6 eV, HSE06 missed the measured gap, mostly an edge of absorption, by 0.65 eV on average, and was usually too narrow.", "The remaining notes are on the crystal's structure and ground state.", "The gap in r²SCAN is typically 20 to 30% too narrow, by our tests."], "structure": {"cell": {"a": 10.005, "c": 13.071}, "sites": [["Na", "6c", 0, 0, 0.2375], ["Na", "9d", 0.5, 0, 0.5], ["Na", "9e", 0.5, 0, 0], ["Ge", "3a", 0, 0, 0], ["Si", "18h", 0.1542, 0.8458, 0.5713], ["O", "18g", 0.2626, 0, 0.5], ["O", "18h", 0.0857, 0.9143, 0.091], ["O", "18h", 0.1111, 0.8889, 0.6771]], "relaxed_in": "r²SCAN", "starting_structure": "a guess, made by putting other elements into another crystal's structure, and relaxing or resizing it with learned potentials"}, "values": {"refractive_index_at_long_wavelengths": 1.57, "electronic_permittivity": 2.48, "refractive_index_at_589_nm": 1.59, "refractive_index_at_589_nm_by_polarisation": {"across c": 1.58, "along c": 1.59}, "birefringence_at_long_wavelengths": 0.011, "birefringence_at_589_nm": 0.011, "abbe_number": 71, "onset_of_direct_absorption_at_1_per_μm_eV": 6.57, "onset_above_band_gap_eV": 0.39, "onset_of_direct_absorption_at_10_per_μm_eV": 7.62, "direct_absorption_at_589_nm_per_μm": 0, "efficiency_of_an_ideal_solar_cell_0.5_μm_thick_by_direct_absorption_percent": 0.0}, "ground_state": {"method": "r²SCAN", "program": "dft", "energy_above_hull_meV_per_atom": 4, "magnetic_order": "none"}, "notes_on_the_results": {"notes": ["Every transition is moved up by 1.13 eV, which makes the least direct gap 6.29 eV, as in HSE06. The band gap in HSE06 is 6.18 eV, and without phonons nothing is absorbed between the two.", "The transition across r²SCAN's least direct gap, at Γ, is weak: its Kane energy 2|p|²/m is 0.85 eV, as a mean over polarisations (1.3 across c and 0.00 along c). That is summed over the 2 transitions within about 0.03 eV of the lowest. The first transition at that point whose mean Kane energy is 1 eV or more lies 1.13 eV higher.", "Some polarisation reaches 1 per μm at 6.37 eV, and at 7.21 eV all of them do, a spread of 0.84 eV. By axis, it is first reached at 6.37 eV across c and 7.21 eV along c. In between, the strongest absorption falls back to 1.6 per μm, at 7.16 eV.", "Up to 13 eV, the mean ε₂, smoothed by 0.1 eV, has a peak of 0.99 at 8.5 eV."]}, "run_times": {"this_property": ["HSE06 single point with band energies (33 atoms, 3×3×3 k-mesh, bands at 3 k-points): 23 s on 16 vCPUs (AMD EPYC).", "r²SCAN single point with independent-particle optics (33 atoms, 54 k-points, 196 bands, k·p interpolation between the k-points): 2.1 min on 4 vCPUs (Intel Xeon).", "r²SCAN single point with independent-particle optics (33 atoms, 54 k-points, 1 k-point for the optics, 57 empty bands): 47 s on 4 vCPUs (Intel Xeon).", "Together these used 18 vCPU-minutes."]}}